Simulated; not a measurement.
{"formula": "ZnO", "space_group": "R3m", "property": "spin–orbit splittings at the band edges", "method": {"name": "r²SCAN with spin–orbit coupling", "program": "dft", "known_error": "In our tests on 11 semiconductors with no atom heavier than tellurium, r²SCAN's split-off energies were typically 5% under the measured ones (in Carrier and Wei, arXiv:cond-mat/0403409), while its gaps are usually too narrow, and its spin splittings have had only one test against measurement (Sakano et al., arXiv:1205.3005)."}, "notes": ["The bands, and so the gap, were made self-consistent with spin–orbit coupling, with no atom moved.", "The remaining notes are on the crystal's structure and ground state.", "The gap of an oxide of Zn, Cd, In or tetravalent Sn in r²SCAN is often half the real one."], "structure": {"cell": {"a": 3.229, "c": 23.531}, "sites": [["Zn", "3a", 0, 0, 0], ["Zn", "3a", 0, 0, 0.2221], ["Zn", "3a", 0, 0, 0.4444], ["O", "3a", 0, 0, 0.0839], ["O", "3a", 0, 0, 0.3062], ["O", "3a", 0, 0, 0.5283]], "relaxed_in": "r²SCAN", "starting_structure": "a calculated one from the Open Quantum Materials Database"}, "values": {"r²SCAN_gap_without_the_coupling_eV": 1.2, "r²SCAN_gap_with_the_coupling_eV": 1.18, "valence_top_at": "Γ", "conduction_bottom_at": "Γ", "valence_spin_splitting_meV": 0, "valence_spin_splitting_coefficient_α_eV_Å": "under 0.05", "conduction_spin_splitting_meV": 0, "conduction_spin_splitting_coefficient_α_eV_Å": "under 0.05"}, "measured": ["Measured on ZnO (P63mc): band gap 3.34 eV.", "Measured on ZnO (wurtzite, P63mc): band gap 3.4 eV (300 K).", "Measured on ZnO (phase not stated): band gap 3.37 eV (bulk literature value)."], "ground_state": {"method": "r²SCAN", "program": "dft", "energy_above_hull_meV_per_atom": 0, "magnetic_order": "none"}, "notes_on_the_results": {"notes": ["Without the coupling, the valence edge at Γ has three levels within 61 meV. With it, the second pair of levels there lies 34 meV lower than the first, and the third 85 meV lower. The closest fit to one threefold level has a split-off energy of 43 meV, with the reverse of the coupling's sign in p orbitals. That doesn't count as a value, since unrelated levels can fit so small an energy by chance.", "Without the coupling, the conduction edge isn't a threefold level that lies clear of the other bands, so it gets no split-off energy.", "Spins at the valence edge: the band's two branches lie within 1 meV of each other. Near Γ they have no splitting that is linear in k, or one with a coefficient under 0.05 eV Å.", "Spins at the conduction edge: the band's two branches lie within 1 meV of each other. Near Γ they have no splitting that is linear in k, or one with a coefficient under 0.05 eV Å."]}, "run_times": {"this_property": ["r²SCAN+SOC single point with band energies (6 atoms, 144 k-points, with a search for the band edges over many further k-points): 8 s on 16 vCPUs (AMD EPYC)."]}}